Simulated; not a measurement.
{"formula": "MnCo2AuN", "space_group": "P4/mmm", "property": "relaxed structure and formation energy", "method": {"name": "r²SCAN", "program": "dft", "known_error": "On magnetic metals in our tests, it missed measured formation enthalpies by 0.08 eV per atom and volumes by 2% on average. Its competing phases and elements may have used any of our builds. Put on one zero, their energies agreed within 0.13 meV per atom in nine of ten, but about one magnetic run in fifty ended in another state."}, "notes": ["A learned potential took the relaxation's first steps, and DFT finished it. No distortion of lower symmetry was looked for, except any that an order of spins or orbitals brings, so the crystal may be unstable against one.", "The values with spin–orbit coupling rest on a further run, with no atom moved and the spins started along c. All the others leave it out.", "The hull is built from a list of measured and predicted phases of these elements, in the same method. Most of those were relaxed by a learned potential and then loosely by DFT, which in a few left the potential's cell as it was.", "In our tests the cohesive energies of 22 transition metals missed by 0.4 eV per atom on average, and a compound carries its elements' errors in proportion.", "The states at the Fermi level are averaged over about 0.1 eV.", "Our list of phases has no other structure of this formula, so none was compared.", "r²SCAN can give a metal moments that are too large, or that the real one lacks, and can choose the wrong order.", "r²SCAN puts the magnetic metals Cr, Fe and Co too low in energy beside many of their compounds, so this crystal's energy above the hull may be too high."], "values": {"formation_energy_eV_per_atom": -0.192, "energy_above_hull_meV_per_atom": 43, "cohesive_energy_eV_per_atom": 4.37, "band_gap_eV": 0.0, "states_at_fermi_level_per_eV_per_atom": 0.47, "unenhanced_sommerfeld_coefficient_mJ_per_K2_per_mol_of_atoms": 1.12, "density_g_per_cm3": 10.92, "volume_Å3_per_atom": 11.67, "magnetic_order": "ferromagnetic", "kind_of_order_is_decided_in_this_method": true, "net_moment_μB_per_formula_unit": 6.88, "formation_energy_with_spin_orbit_eV_per_atom": -0.201, "band_gap_with_spin_orbit_eV": 0.0, "states_at_fermi_level_with_spin_orbit_per_eV_per_atom": 0.48, "dimensions_of_bonding": 3, "is_polar": false, "nearest_neighbours_Å": {"Co–N": 1.92, "Mn–N": 1.98, "Mn–Au": 2.71}, "neighbours": {"Mn": "2 N at 1.98 Å (180° apart), 4 Au at 2.71 Å and 8 Co at 2.76 Å", "Co": "2 N at 1.92 Å (180° apart), 4 Co at 2.71 Å, 4 Mn at 2.76 Å and 4 Au at 2.76 Å", "Au": "4 Mn at 2.71 Å and 8 Co at 2.76 Å [cuboctahedron]", "N": "4 Co at 1.92 Å and 2 Mn at 1.98 Å [NCo₄Mn₂ octahedron]"}, "shortest_distances_of_other_pairs_Å": {"Mn–Mn": 3.84, "Au–Au": 3.84}, "lowest_mixture_of_other_formulas": [{"formula": "MnN", "space_group": "Fm-3m", "share_of_atoms": 0.4, "formation_energy_eV_per_atom": -0.587, "structure_is_from": "the Materials Project"}, {"formula": "Co", "share_of_atoms": 0.4}, {"formula": "Au", "share_of_atoms": 0.2}], "energy_above_that_mixture_meV_per_atom": 43}, "structure": {"cell": {"a": 3.838, "c": 3.963}, "sites": [["Mn", "1a", 0, 0, 0], ["Co", "2e", 0, 0.5, 0.5], ["Au", "1c", 0.5, 0.5, 0], ["N", "1b", 0, 0, 0.5]], "relaxed_in": "r²SCAN", "before_relaxation": {"source": "a calculated one from the Alexandria database", "space_group": "P4/mmm", "cell": {"a": 3.85, "c": 3.965}, "sites": [["Mn", "1a", 0, 0, 0], ["Co", "2e", 0, 0.5, 0.5], ["Au", "1c", 0.5, 0.5, 0], ["N", "1b", 0, 0, 0.5]]}}, "notes_on_the_results": {"notes": ["The formation energy is relative to antiferromagnetic δ-Mn (lower in r²SCAN than its usual form), ferromagnetic fcc Co (lower in r²SCAN than its usual form), fcc Au and N₂ molecules."]}, "run_times": {"relaxation_and_ground_state": ["The learned potential PET-OMat, first guess at the structure, which DFT may not use (5 atoms): 10 s on 4 vCPUs (AMD EPYC).", "r²SCAN single point, 14 runs (spin-polarised): from 6 s (5 atoms, 150 k-points) to 37 s (10 atoms, 350 k-points, light settings) on 4 vCPUs (AMD EPYC), summing to 4.1 min.", "r²SCAN single point, 3 runs (spin-polarised): from 11 s (10 atoms, 800 k-points) to 28 s (20 atoms, 256 k-points, light settings) on 16 vCPUs (AMD EPYC), summing to 53 s.", "r²SCAN relaxation, 2 runs (5 atoms, spin-polarised, 6 steps): 19 s (640 k-points) and 19 s (600 k-points) on 4 vCPUs (AMD EPYC).", "r²SCAN relaxation, 3 runs (spin-polarised): from 11 s (5 atoms, 1,458 k-points, 4 steps) to 27 s (10 atoms, 800 k-points, 6 steps) on 16 vCPUs (AMD EPYC), summing to 58 s.", "r²SCAN single point with band energies (5 atoms, 1,458 k-points, bands at 333 k-points, spin-polarised): 12 s on 16 vCPUs (AMD EPYC).", "r²SCAN single point with density of states (5 atoms, 384 k-points, 3,072-point k-mesh for the density of states, spin-polarised): 20 s on 4 vCPUs (AMD EPYC).", "r²SCAN+SOC single point with density of states (5 atoms, 384 k-points, 3,072-point k-mesh for the density of states): 18 s on 16 vCPUs (AMD EPYC).", "Together these used 59 vCPU-minutes."]}}